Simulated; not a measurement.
{"formula": "Cu2CdSnTe2S2", "space_group": "Fmm2", "property": "dielectric response", "method": {"name": "r²SCAN perturbation theory for the field, and r²SCAN+rVV10 finite displacements for the vibrations, at 0 K", "program": "dft", "known_error": "In our tests against measurements, in r²SCAN, electronic permittivities were typically 5% off (81 crystals)."}, "notes": ["HSE06, or a U, can also open a gap in a crystal that is really a metal, and an insulator's response then doesn't apply to it.", "The remaining notes are on the crystal's structure and ground state.", "The ground state's two gaps alone don't show whether spin–orbit coupling has inverted the bands.", "r²SCAN+rVV10 puts Cu's and Ag's filled d levels too high, so such a compound's gap is typically 0.6 to 1.1 eV too narrow, and can close."], "values": {"static_permittivity": null, "electronic_permittivity": null, "ionic_permittivity": null, "refractive_index": null, "principal_refractive_indices": null, "birefringence": null, "reflectance_below_the_gap": null, "electronic_polarisability_Å3_per_formula_unit": null, "static_permittivity_tensor": null, "electronic_permittivity_tensor": null, "born_charges_e": null, "infrared_active_frequencies_cm-1": null, "permittivity_that_each_adds": null, "other_optical_frequencies_cm-1": null, "highest_polar_longitudinal_frequency_cm-1": null}, "structure": {"cell": {"a": 8.31, "b": 8.333, "c": 11.581}, "sites": [["Cu", "8b", 0.25, 0.25, 0], ["Cd", "4a", 0, 0, 0.2059], ["Sn", "4a", 0, 0, 0.7189], ["Te", "8c", 0, 0.247, 0.3694], ["S", "8d", 0.2372, 0, 0.5879]], "relaxed_in": "r²SCAN+rVV10", "starting_structure": "a calculated one from the Open Quantum Materials Database"}, "ground_state": {"method": "r²SCAN+rVV10", "program": "dft", "energy_above_hull_meV_per_atom": 58, "magnetic_order": "none"}, "notes_on_the_results": {"notes": ["No permittivity is given. In r²SCAN+rVV10 the crystal has no gap, so it screens a steady field completely.", "The crystal has no gap in r²SCAN+rVV10, and a separate run found one of 0.56 eV in HSE06. Band gap in HSE06, with spin–orbit coupling: 0.49 eV, against 0.56 eV without it."]}}